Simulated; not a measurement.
{"material": "A free film of polar orthorhombic (Pca2₁) ZrO2 with (011) faces, 8 layers of cations thick, at its crystal's own lattice, with 1 × (O replaced by NH) on each face of the cell", "series": ["A free film of polar orthorhombic (Pca2₁) ZrO2 with (011) faces, 8 layers of cations thick, at its crystal's own lattice, with both faces ended alike. What changes is the ending.", "A free film of a compound in the phase polar orthorhombic (Pca2₁) with (011) faces, 8 layers of cations thick, at its crystal's own lattice, with 1 × (O replaced by NH) on each face of the cell. What changes is the compound.", "A free film of ZrO2 with faces that come from the fluorite cube's {110}, 8 layers of cations thick, at its crystal's own lattice, with 1 × (O replaced by NH) on each face of the cell. What changes is the phase and its face.", "A free film of polar orthorhombic (Pca2₁) ZrO2 with (011) faces, 8 layers of cations thick, at its crystal's own lattice, with n × (O replaced by NH) on each face of the cell. What changes is the number n."], "method": "Plane-wave PAW DFT in VASP 6.6.1, with static nuclei and a 600 eV cutoff, on a neutral periodic film of Zr16O30N2H2 with 14 Å of vacuum and a dipole correction. It was cut from the crystal's r²SCAN+rVV10 structure (indexed on a cell of 5.273, 5.062 and 5.085 Å at 90.0°, 90.0° and 90.0°), with a face of 5.273 × 7.175 Å at 90.0°. Energies are on a 2×1 k-mesh that is shifted off Γ. Levels are on a 2×2 one with Γ, which can miss a band's edge, and so are HSE06's energies, as differences from r²SCAN+rVV10's. One-shot HSE06 is HSE06's energy and levels on r²SCAN+rVV10's orbitals, without self-consistency. There is no vibrational energy, substrate or electrode. The learned potential PET-MAD, with an electrostatic term of ours, relaxed 888 arrangements of a face on 1 cut of the crystal, with the inside held, and then 76 whole films. It also relaxed 3 starts made from the forms that like films take at another thickness or strain, in a smaller cell or in a like compound. This film comes from such a start. With steps from PET-MAD, r²SCAN+rVV10 relaxed 6 structures, and this is the lowest that keeps the phase. The others ended -0.69, -1.40, -1.47, -1.54 and -1.54 eV from it. One that only DFT keeps may have little or no barrier against leaving its phase. No larger cell was searched, and no other phase unless this film or a like one fell into it. Every atom was free, with no symmetry. The other functionals' values are single points on that structure and on its crystal's. By our own marks, a film keeps its phase if at most a twentieth of its middle layers' bonds break, as few are new, and as vectors they lie within 0.35 Å of the crystal's on average. A bond that moves by over 1.2 Å counts as broken.", "known_errors": ["We have no measured energy for this sort of ending.", "The crystals' ionisation energies in HSE06, one-shot or self-consistent, against 9 from photoemission on oxides and GaN: 7% off on average (our mark is 10%), and 3 are too large in size; the changes between them are 71% off (mark 50%), and 24 of 27 go the right way. This missed our marks.", "A search with twice the effort, from another seed, found a lower form, by over 0.02 J/m², in 3 of 34 films with an ending or moved ions that keep their phase. The largest gain was 0.09 J/m², or 8% of their mean surface energy.", "The records give the forms so found, but a film with no such start may have missed as much.", "With hydrogen on the faces, the levels depend on which of several nearly tied arrangements is lowest. In 33 of our first 94 watered films with several forms, those within 0.1 eV of each other differed by over 0.5 eV in the vacuum's step, and by up to 1.9 eV, or 30% of an ionisation energy.", "In PBEsol, Quantum ESPRESSO's energies for each area differ from VASP's by 1.1% on average, in 82 of our bare films.", "On average over the 319 of our bare ZrO2 films that had both, one-shot HSE06 differs from self-consistent HSE06 by 0.2% in the energy for each area, +0.05 eV (+0.6%) in the ionisation energy and +0.12 eV (+2.4%) in the gap."], "doubts": ["Some of these results are doubtful; see the notes after them."], "thickness_at_the_crystal's_density_nm": 1.43, "r²SCAN+rVV10_phase": "Of the 81 bonds that its middle has as cut, it has broken 2, and it has made 3 new. As vectors they lie 0.34 Å from the crystal's. The coordination there is 6.5. So it keeps its phase. It is only metastable, as another film that was found lies 1.54 eV a cell (96 meV per cation) lower in r²SCAN+rVV10, at the same lattice. Of the 81 bonds that that one's middle has as cut, it has broken 9, and it has made 9 new. As vectors they lie 0.63 Å from the crystal's. The coordination there is 6.3. So it has left its phase, as it was cut. Of the compound's crystals that we calculated, each turned and strained to fit, the nearest to its middle is tetragonal (P4₂/nmc), with the atoms a root-mean-square 0.23 Å off, and the next is cubic P-43m (the rhombohedral R3m phase before any strain), at 0.30 Å. That is no close fit.", "energies": {"about": "The film's energy over that of its crystal and the gases, for the area of its two faces, so it's their mean. The cell takes up 2 NH3 and gives off 2 H2O, as free molecules at 0 K.", "excess_energy_J_per_m2": {"r²SCAN+rVV10": 2.405, "r²SCAN": 2.174, "PBEsol": 1.997, "LDA": 2.222, "one-shot HSE06": 2.012, "HSE06": 2.011, "spread_as_percent_of_the_main_value": 17}, "the_compound's_usual_phase": "monoclinic (P2₁/c)", "the_film's_energy_over_that_phase's_crystal_and_the_gases_meV_per_cation": {"r²SCAN+rVV10": 744.7, "r²SCAN": 691.8, "PBEsol": 641.7, "LDA": 695.9, "one-shot HSE06": 656.3, "HSE06": 656.1}, "its_own_crystal's_part_of_that_meV_per_cation": {"r²SCAN+rVV10": 34.8, "r²SCAN": 50.0, "PBEsol": 52.3, "LDA": 40.1, "one-shot HSE06": 62.4, "HSE06": 62.7}, "coverage": "2.64 × (O replaced by NH) per nm²", "energy_of_the_change_from_the_bare_film_eV": {"for": "each (O replaced by NH)", "r²SCAN+rVV10": 1.105, "r²SCAN": 1.144, "PBEsol": 1.001, "LDA": 0.991, "one-shot HSE06": 1.05, "HSE06": 1.051, "methods_agree_on_the_sign": "yes"}}, "r²SCAN+rVV10_stress": {"about": "The film's stress beyond its crystal's, as the mean of its two faces. It's positive where a face would shrink, and x is along the cell's first axis.", "excess_stress_N_per_m": {"xx": -1.83, "yy": 2.42, "xy": -2.05}}, "r²SCAN+rVV10_polarisation": {"the_crystal's_bound_charge_by_formal_charges": "0.91 e on each face of the cell (39 μC/cm²), positive on the bottom", "cations'_mean_shift_against_the_anions_along_x_y_and_the_normal_A": {"in_the_crystal": [0.0, 0.205, -0.204], "in_the_film's_middle": [0.017, 0.109, -0.037]}, "about_that_shift": "The film's is the crystal's, plus the mean change in each middle cation's offset from the centre of the 8 anions that are its nearest in the unstrained crystal.", "that_shift_in_the_middle_along_the_crystal's_as_percent_of_it": 36}, "levels_eV": {"the_top's_vacuum_over_the_bottom's": {"r²SCAN+rVV10": 1.07, "r²SCAN": 1.07, "PBEsol": 0.98, "LDA": 1.0, "HSE06": 1.17}, "about_the_edges": "Against the vacuum beside each face. The film's own edges are its last filled and first empty levels, wherever in the film they lie. The crystal's edges are those of the bulk, placed by the mean potential at the middle layers' cations, so they leave out surface states and confinement.", "the_film's_own_edges": {"r²SCAN+rVV10": {"top": {"ionisation_energy": 6.2, "electron_affinity": 3.09}, "bottom": {"ionisation_energy": 5.13, "electron_affinity": 2.02}, "gap": 3.12}, "one-shot HSE06": {"top": {"ionisation_energy": 6.87, "electron_affinity": 2.64}, "bottom": {"ionisation_energy": 5.8, "electron_affinity": 1.57}, "gap": 4.23}, "HSE06": {"top": {"ionisation_energy": 6.81, "electron_affinity": 2.74}, "bottom": {"ionisation_energy": 5.64, "electron_affinity": 1.57}, "gap": 4.07}}, "the_crystal's_edges": {"r²SCAN+rVV10": {"top": {"ionisation_energy": 6.65, "electron_affinity": 2.27}, "bottom": {"ionisation_energy": 5.59, "electron_affinity": 1.2}, "gap": 4.38}, "one-shot HSE06": {"top": {"ionisation_energy": 7.4, "electron_affinity": 1.79}, "bottom": {"ionisation_energy": 6.33, "electron_affinity": 0.73}, "gap": 5.61}, "HSE06": {"top": {"ionisation_energy": 7.37, "electron_affinity": 1.87}, "bottom": {"ionisation_energy": 6.2, "electron_affinity": 0.7}, "gap": 5.5}}, "change_in_the_crystal's_ionisation_energy_from_the_bare_film_as_the_faces'_mean": {"r²SCAN+rVV10": -0.07, "one-shot HSE06": -0.07, "HSE06": -0.1, "methods_agree_on_the_sign": "yes"}}, "r²SCAN+rVV10_structure": {"about": "Coordinations are Hoppe's effective ones, with their weighted bond lengths. An anion's charge is Bader's, with its hydrogens'. A face's anions are those down to 1.2 Å under its outer layer of cations.", "space_group_within_0.05_A": "P1", "its_cut_leaves_two_like_faces": false, "the_crystal": {"coordination": 6.8, "bond_A": 2.148, "bader_charge_e": 2.68, "anions": ["4 O on 3 cations at 2.12 Å, -1.33 e", "4 O on 4 cations at 2.19 Å, -1.35 e"]}, "layers_of_cations_from_the_top": {"coordination": [5.1, 6.5, 6.8, 6.6, 6.2, 6.3, 6.5, 5.3], "bond_A": [2.1, 2.154, 2.152, 2.13, 2.12, 2.127, 2.151, 2.099], "bader_charge_e": [2.58, 2.63, 2.66, 2.67, 2.67, 2.67, 2.65, 2.56]}, "spacings_between_them_A": [1.545, 1.949, 1.561, 2.028, 1.728, 2.024, 1.396], "their_changes_from_the_crystal's_percent": [-13.9, 8.6, -13.0, 13.0, -3.7, 12.8, -22.2], "each_face's_anions_and_any_foreign_ones_inside": {"top": ["1 O on 2 cations at 2.05 Å, -1.31 e", "3 O on 3 cations at 2.13 Å, -1.32 e", "1 OH on 2 cations at 2.24 Å, -0.72 e"], "bottom": ["1 NH on 3 cations at 2.30 Å, -1.24 e", "1 O on 2 cations at 2.01 Å, -1.29 e", "2 O on 3 cations at 2.13 Å, -1.31 e"], "inside": ["1 N on 4 cations at 2.14 Å, -1.67 e"]}, "cell_A": [[5.273, 0.0, 0.0], [0.0, 7.175, 0.0], [0.0, 0.0, 28.1]], "fractional_positions": {"H": "0.9563 0.9302 0.7510; 0.3965 0.7140 0.2490", "O": "0.3381 0.9889 0.7508; 0.2230 0.5074 0.7341; 0.8166 0.9134 0.7290; 0.6856 0.4715 0.7236; 0.0908 0.2281 0.6821; 0.5800 0.1541 0.6638; 0.6834 0.7305 0.6570; 0.7998 0.4095 0.6100; 0.2782 0.4763 0.6067; 0.2227 0.0277 0.6004; 0.7266 0.9768 0.5894; 0.1051 0.7445 0.5533; 0.6078 0.6455 0.5401; 0.2215 0.2614 0.5303; 0.7206 0.2430 0.5285; 0.3311 0.9442 0.4893; 0.9097 0.5396 0.4745; 0.8168 0.9507 0.4712; 0.4170 0.4657 0.4524; 0.1425 0.2073 0.4268; 0.2576 0.7559 0.4063; 0.6400 0.1481 0.4023; 0.7589 0.7158 0.3989; 0.8845 0.3927 0.3525; 0.3473 0.4785 0.3446; 0.2967 0.0050 0.3415; 0.8049 0.9734 0.3325; 0.7422 0.6425 0.2895; 0.3006 0.2392 0.2731; 0.8178 0.2377 0.2703", "Zr": "0.4105 0.2423 0.7224; 0.4542 0.7382 0.7199; 0.9667 0.5105 0.6755; 0.9285 0.9833 0.6569; 0.4209 0.7613 0.6011; 0.4918 0.2453 0.5926; 0.9712 0.4862 0.5480; 0.0074 0.0143 0.5346; 0.5641 0.7134 0.4700; 0.4940 0.1893 0.4682; 0.0778 0.4936 0.4130; 0.9834 0.9756 0.4022; 0.5177 0.7460 0.3409; 0.5745 0.2350 0.3303; 0.0468 0.4730 0.2899; 0.0795 0.0116 0.2819", "N": "0.1890 0.7618 0.6657; 0.2373 0.7437 0.2684"}}, "notes_on_the_results": {"doubts": ["By formal charges, the crystal's polarisation and any moved ions leave over 11 μC/cm² on each face. So its energy and stress include those of the field and the changed polarisation throughout it, and aren't its faces' own.", "Any faces with which it leaves its phase are passed over, so its faces needn't be those that it has at other thicknesses.", "The bare film that its change counts from is only metastable, 0.37 J/m² over one that has left the phase, in r²SCAN+rVV10.", "No barrier towards the lower film was calculated, so this one may only rest on a shoulder on the way there."]}, "run_times": ["a crystal's r²SCAN+rVV10 relaxation in VASP, with steps from PET-MAD, 10 runs (12 to 24 atoms): 274 to 1,537 s each on 16 vCPUs (AMD EPYC, Intel Xeon).", "a search of the faces with the learned potential PET-MAD, 5 runs (48 to 50 atoms): 338 to 657 s each on 16 vCPUs (AMD EPYC, Intel Xeon).", "a film's r²SCAN+rVV10 relaxation in VASP, with steps from PET-MAD, 14 runs (48 to 50 atoms): 360 to 2,291 s each on 16 vCPUs (AMD EPYC, Intel Xeon).", "relaxations with the learned potential PET-MAD, 3 runs (48 to 50 atoms): 35 to 82 s each on 8 vCPUs (AMD EPYC, Intel Xeon).", "a film's single points in VASP, in r²SCAN+rVV10, r²SCAN, PBEsol and the LDA, with Bader's charges by critic2, 2 runs (48 to 50 atoms): 622 to 771 s each on 16 vCPUs (Intel Xeon).", "a film's one-shot HSE06 single point in VASP, after one in r²SCAN+rVV10, 2 runs (48 to 50 atoms): 748 to 808 s each on 16 vCPUs (AMD EPYC).", "a film's HSE06 single point in VASP, after one in r²SCAN+rVV10, 2 runs (48 to 50 atoms): 5,407 to 6,086 s each on 32 vCPUs (AMD EPYC).", "a crystal's single points in VASP, in r²SCAN+rVV10, r²SCAN, PBEsol and the LDA, with Bader's charges by critic2 (12 atoms): 174 s on 8 vCPUs (AMD EPYC).", "a crystal's one-shot HSE06 single point in VASP, after one in r²SCAN+rVV10, 3 runs (12 atoms): 171 to 197 s each on 8 vCPUs (AMD EPYC).", "a crystal's HSE06 single point in VASP, after one in r²SCAN+rVV10, 3 runs (12 atoms): 850 to 1,197 s each on 32 vCPUs (AMD EPYC).", "a crystal's single points in VASP, in r²SCAN+rVV10, r²SCAN, PBEsol and the LDA, with Bader's charges by critic2, 2 runs (12 atoms): 179 to 240 s each on 16 vCPUs (AMD EPYC).", "a crystal's r²SCAN+rVV10 relaxation in VASP, with steps from PET-MAD, 2 runs (12 atoms): 330 to 446 s each on 8 vCPUs (Intel Xeon).", "a molecule's r²SCAN+rVV10 relaxation in VASP, and its single points in the other functionals, 2 runs (3 to 4 atoms): 344 to 457 s each on 16 vCPUs (AMD EPYC, Intel Xeon)."]}